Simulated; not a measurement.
{"step": "AlH(CH3)2* + TaI5* → AlH(CH3)2I* + TaI4*", "face": "Al₃Ta(110)", "about": "Part of a network of reactions for the thermal atomic layer deposition of Al3Ta on itself. The slab was cut from the crystal at rev-vdW-DF2's lattice (a = 3.846, c = 8.550 Å), and is 8.1 Å thick, with its lowest 57% of atoms held and Al outermost. In rev-vdW-DF2 it had the lowest surface energy of 23 endings of 9 low-index faces that aren't polar, each in its smallest cell, at chemical potentials midway between those of the film's equilibria with its two neighbouring solids. In rev-vdW-DF2's tests of this slab with Cl, CO and an adatom, a finer k-mesh than the energies' moved an energy of adsorption by up to 0.01 eV (0.7%), a wider cell (where the site was the same) by 0.01 eV (0.6%), and more held layers by 0.04 eV (2.3%), where the percentages are of those energies' mean size.", "method": "Plane-wave PAW DFT in our DFT code. rev-vdW-DF2 made the structures and vibrations, from starts that learned potentials proposed, and r²SCAN+rVV10, optB88-vdW and RPBE are single points on those structures. optB88-vdW is close kin to rev-vdW-DF2, so their agreement shows little, and RPBE has no dispersion, so it binds large fragments too weakly. A star marks what is adsorbed. Each fragment is alone in its cell on a clean face, where a film that grows is crowded and rough. Energies are electronic, with no zero-point energy unless they say so. The slab is Al66Ta18, with its lowest 48 atoms held, in a cell of 1.40 nm² by 27.5 Å, with a dipole correction. Its k-mesh is 2×2 shifted for structures and 3×3 for energies, which are extrapolated from a Gaussian smearing of 0.2 eV. Each energy had a search for lower electronic states. rev-vdW-DF2's also tested for a magnet, and the other methods have spin only where it found one. Wavenumbers are with the slab held still, so by the reduced mass the stretch of a bond to one of its atoms is too low, by up to about half where that atom is much the lighter. Reactants and products are each at their lowest found, and apart, from runs that aren't among those timed here. For a metal complex that any cycle doses, a whole silane, H2, O2, O3 and N2O, that is only among the forms in which it lands from the gas. Atoms count as bonded within 1.22 times the sum of their covalent radii plus 0.1 Å, and hollows of different stacking aren't told apart.", "search": "The learned potential PET-MAD began 18 scans and 40 guesses with the bonds half made, and refined the lowest, which it also tried at 24 other places. Another learned potential climbed from 32 copies of the lowest tops. DFT tried 2 of the lowest paths, and a lower one may exist. Moves between sites and conformers are taken to be faster than the step. One calculator jumped between all these structures, which is the likely cause of any warning on its trajectory's energy.", "known_errors": ["Against 15 barriers of small molecules on Ru, Rh, Ir and NiAl, derived from measurements (three are those of functionals that match molecular beams, one of them RPBE), the mean absolute error was 0.41 eV (46% of the mean size) in rev-vdW-DF2, 0.50 (55%) in r²SCAN+rVV10, 0.35 (39%) in optB88-vdW and 0.16 (18%) in RPBE. On average rev-vdW-DF2 put the 7 from the gas 0.56 eV (77%) too low, the 5 splittings on the surface 0.29 eV (31%) too low and the 3 recombinations 0.28 eV (22%) too high. In rev-vdW-DF2, 29 differences between them of over 0.2 eV (0.87 on average) were 58% off, and 86% had the right sign. So rev-vdW-DF2 missed our pass mark (0.2 eV and 25%, with differences under 50% off and 85% right in sign). RPBE met it. Trends between faces are barely tested. No measured case had a halogen, a precursor or a large ligand, or was on Mo or a silicide.", "In all 26 whole reactions that were checked against tabulated enthalpies (of metal halides, carbonyls and RuO₄), all four methods put the way from the gaseous precursor to the film too far uphill, by a mean 1.6 to 1.9 eV a molecule (47% to 57% of the mean size). Their spread doesn't show this error, and how it's shared among the steps is unknown.", "A random 162 steps were searched again on PET-MAD alone, about three times as hard and from another seed. In rev-vdW-DF2 its top was over 0.1 eV lower (about 14% of a typical barrier) in 24, and that much higher in 11. Only 10 of the lower ones were converged saddles that lead to the products, and those were at most 0.5 eV lower.", "As a test of the program alone, VASP made r²SCAN+rVV10 single points on the same structures for 1099 steps of smaller fragments without spin. Its barriers differed from our DFT code's by a mean 0.004 eV (0.6% of their mean size), and by at most 0.03."], "outcome": "On the lowest proposed path DFT couldn't converge this step's saddle, so the barrier is only an estimate, which may be too high or too low. The top is no stationary point: DFT relaxed it with its reacting coordinates held where PET-MAD's path was highest, and with springs on any other bond within the adsorbate that was about to part. Its distances from the slab were held too, as a first relaxation slid away from that point or was otherwise unsound. ", "reaction_energy_eV": {"rev-vdW-DF2": -0.98, "r²SCAN+rVV10": -0.7, "optB88-vdW": -1.08, "RPBE": -1.12, "range": "0.42 eV, 43% of their mean size (0.38 eV without RPBE)", "signs": "agree"}, "in_rev-vdW-DF2": {"apart": {"AlH(CH3)2*": "Al to 2 Al and 1 Ta; C to 1 Al; H to 1 Al", "TaI5*": "Ta to 3 Al and 1 Ta; I to 2 Al (×2); I to 1 Al (×2)", "AlH(CH3)2I*": "H to 1 Al; I to 1 Al", "TaI4*": "Ta to 4 Al and 1 Ta; I to 2 Al (×2); I to 1 Al (×2)"}, "at_the_top": {"bonds_to_the_slab_Å": {"Al1–Al(s)": [2.6, 2.87], "Al1–Ta(s)": [2.98], "C2–Al(s)": [2.29], "H10–Ta(s)": [1.85], "H10–Al(s)": [2.01], "Ta11–Al(s)": [2.73, 2.76, 2.93, 3.34], "Ta11–Ta(s)": [3.53], "I12–Al(s)": [2.78], "I14–Al(s)": [2.79, 2.93], "I15–Al(s)": [2.72, 2.93], "I16–Al(s)": [2.65]}, "own_bonds_Å": {"Al1–C2": 2.12, "Al1–C6": 1.98, "Al1–H10": 1.83, "Al1–I12": 2.79, "Ta11–I13": 2.96, "Ta11–I14": 3.02, "Ta11–I15": 3.01, "Ta11–I16": 2.91}, "bader_charge_e": -2.81, "bader_charges_e": {"Al1": 1.97, "C2": -0.91, "C6": -0.73, "Ta11": 0.54, "I12": -0.68, "I13": -0.48, "I14": -0.59, "I15": -0.59, "I16": -0.61}, "work_function_eV": {"clean": 4.01, "with_it": 4.68}, "d_band_centre_of_the_bonded_atoms_when_clean_eV": 0.47, "largest_move_of_a_slab_atom_Å": 0.21, "wavenumbers_cm-1": "29i 20 22 35 40 49 54 67 70 73 82 92 95 110 114 118 121 123 127 136 145 147 176 190 199 246 272 408 438 568 592 624 645 687 931 1179 1203 1379 1380 1393 1395 1586 2885 2911 2950 2974 3008 3012", "structure_Å": "Al1 0.00 0.00 1.78; C2 1.49 1.39 2.37; H3 1.52 2.49 2.28; H4 2.52 1.01 2.45; H5 1.03 1.24 3.37; C6 -1.54 0.44 2.95; H7 -1.61 1.53 3.13; H8 -2.51 0.09 2.58; H9 -1.37 -0.04 3.93; H10 -0.52 -1.29 0.60; Ta11 -1.00 -4.97 1.69; I12 1.33 -2.22 2.82; I13 -1.04 -4.72 4.64; I14 -3.07 -6.99 2.55; I15 -3.14 -3.01 2.46; I16 1.19 -6.61 2.69; Ta(s) -0.22 -0.67 -1.12; Al(s) -1.62 1.54 -0.03; Al(s) 1.23 1.56 0.11; Al(s) -1.57 -2.90 -0.01; Ta(s) -2.88 -4.98 -1.30; Al(s) -0.15 -5.03 -1.12; Al(s) -1.52 -7.14 0.06; Al(s) 1.19 -2.96 0.15; Al(s) -4.30 -7.11 0.05; Al(s) -4.34 -2.82 0.02; Al(s) 1.17 -7.13 0.10"}}, "run_times": ["a search for a fragment's poses with the learned potential PET-MAD (94 atoms): 1,021 s on 16 vCPUs (Intel Xeon).", "a search for a step's saddles with the learned potential PET-MAD (100 atoms): 2,011 s on 16 vCPUs (AMD EPYC).", "rev-vdW-DF2 search for a saddle and its ends in our DFT code, with the learned potential PET-MAD choosing the steps, 2 runs (100 atoms): 2,039 to 5,059 s each on 16 vCPUs (AMD EPYC).", "rev-vdW-DF2 relaxation of a slab in our DFT code (84 atoms): 35 s on 16 vCPUs (AMD EPYC).", "rev-vdW-DF2 single point on a slab in our DFT code, with a search for lower electronic states, 3 runs (84 to 100 atoms): 17 to 574 s each on 16 vCPUs (AMD EPYC, Intel Xeon).", "r²SCAN+rVV10 single point on a slab in our DFT code, with a search for lower electronic states, 2 runs (84 to 100 atoms): 101 to 231 s each on 16 vCPUs (AMD EPYC).", "optB88-vdW single point on a slab in our DFT code, with a search for lower electronic states, 2 runs (84 to 100 atoms): 38 to 123 s each on 16 vCPUs (AMD EPYC, Intel Xeon).", "RPBE single point on a slab in our DFT code, with a search for lower electronic states, 2 runs (84 to 100 atoms): 43 to 53 s each on 16 vCPUs (AMD EPYC).", "searches for saddles and their ends with a learned potential, and not DFT (100 atoms): 11 s on one shared H100.", "rev-vdW-DF2 relaxation of a held top in our DFT code, with the learned potential PET-MAD choosing the steps (100 atoms): 177 s on 16 vCPUs (AMD EPYC).", "rev-vdW-DF2 force constants of an adsorbate by finite differences in our DFT code, 3 runs (100 atoms): 792 to 1,125 s each on 16 vCPUs (AMD EPYC)."]}